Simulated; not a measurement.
{"formula": "RbVF3", "space_group": "Pm-3m", "property": "Bader charges", "method": {"name": "r²SCAN+U (U = 1 eV on V), with Bader's analysis of the density", "program": "our DFT code", "known_error": "In our tests on over 100 crystals, our DFT code's and VASP's mean charges of an element differed by 0.01 e in the median, and by about 0.3 e at most, in perchlorates, where our DFT code's match a calculation with all the electrons."}, "notes": ["A Bader charge is not an oxidation state: in a salt it's usually smaller, and in an alloy it also counts how the atoms share the space.", "Our own script averages the atoms' charges, and gives any maximum of the density on a bond between two like atoms of a non-metal or metalloid to those atoms.", "The remaining notes are on the crystal's structure and ground state.", "In our tests on five chlorides and bromides, the gap in r²SCAN with a U was up to 1.5 eV too narrow. We have tested no fluoride, whose gap may be several eV too narrow.", "r²SCAN+U can choose the wrong magnetic order, or give one to a crystal that really has none."], "structure": {"cell": {"a": 4.188}, "sites": [["Rb", "1a", 0, 0, 0], ["V", "1b", 0.5, 0.5, 0.5], ["F", "3c", 0, 0.5, 0.5]], "relaxed_in": "r²SCAN+U (U = 1 eV on V)", "starting_structure": "a measured one from the Crystallography Open Database"}, "values": {"mean_charges_e": {"Rb": 0.9, "V": 1.62, "F": -0.84}, "mean_basin_volumes_Å3": {"Rb": 22.4, "V": 10.1, "F": 13.6}}, "ground_state": {"method": "r²SCAN+U", "program": "our DFT code", "energy_above_hull_meV_per_atom": 0, "magnetic_order": "antiferromagnetic"}, "run_times": {"this_property": ["Our DFT code, r²SCAN+U single point with Bader charges (10 atoms, 7×7×7 k-mesh, spin-polarised): 16 s on 4 vCPUs (AMD EPYC)."]}}